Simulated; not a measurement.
{"formula": "Ag3BrF5", "space_group": "C2/m", "property": "band gap", "method": {"name": "HSE06, without phonons or spin–orbit coupling", "program": "dft", "known_error": "We have no test on such magnets, and in our tests on 44 magnetic insulators of 3d metals HSE06 missed the measured gap by 0.7 eV on average."}, "notes": ["Whether the gap is direct is judged in the zone of the magnetic cell, which is twice as large as the crystal's primitive cell and folds its bands.", "The remaining notes are on the crystal's structure and ground state.", "Without a U, r²SCAN can turn an insulating oxide or halide with moments into a metal.", "r²SCAN can give a metal moments that are too large, or that the real one lacks, and can choose the wrong order."], "caution": "Some of these results are doubtful; see the notes after them.", "structure": {"cell": {"a": 10.504, "b": 6.968, "c": 8.716, "beta": 111.25}, "sites": [["Ag", "2a", 0, 0, 0], ["Ag", "2c", 0, 0, 0.5], ["Ag", "4i", 0.3253, 0, 0.8371], ["Ag", "4i", 0.3748, 0, 0.3032], ["Br", "4i", 0.1399, 0, 0.3124], ["F", "4g", 0, 0.2981, 0], ["F", "4i", 0.2401, 0, 0.0103], ["F", "4i", 0.4127, 0, 0.6583], ["F", "8j", 0.1378, 0.2036, 0.6892]], "relaxed_in": "r²SCAN", "starting_structure": "a calculated one from the Alexandria database"}, "values": {"band_gap_eV": 0.57, "gap_type": "indirect", "least_direct_gap_eV": 1.02, "sizes_of_the_largest_moments_within_atomic_spheres_μB": {"Ag": 0.56, "F": 0.14}}, "ground_state": {"method": "r²SCAN", "program": "dft", "energy_above_hull_meV_per_atom": 50, "band_gap_eV": 0.0, "magnetic_order": "antiferromagnetic"}, "notes_on_the_results": {"notes": ["HSE06's run for the gap ends with other moments than the ground state's: the moment on one Ag goes from 0.06 to 0.37 μB.", "The structure was relaxed as a metal's, since r²SCAN leaves it no gap."]}, "run_times": {"this_property": ["HSE06 single point with band energies, 4 runs (36 atoms, 24 k-points, spin-polarised): from 1.9 min (bands at 6 k-points) to 3.5 min (bands at 5 k-points) on 32 vCPUs (Intel Xeon), summing to 11 min.", "PBEsol+U single point, 2 runs (36 atoms, 9 k-points, spin-polarised): 21 to 25 s each on 4 vCPUs (Intel Xeon).", "PBEsol+U search for the lowest filling of the orbitals (36 atoms, 9 k-points, spin-polarised, light settings): 35 s on 4 vCPUs (Intel Xeon).", "Together these used 5.8 vCPU-hours."]}}